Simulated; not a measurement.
{"formula": "Zr2N2Se", "space_group": "P6_3/mmc", "property": "point defect", "of": {"defect": "Se vacancy"}, "method": {"name": "r²SCAN supercell at one k-point, searched from several starting structures in PBEsol, corrected for its size, and set against HSE06's band edges", "program": "VASP 6.6.1, with our DFT code for the band edges and the permittivity, and pydefect 0.10.1 for the correction", "known_error": "Seven anion vacancies' levels were 0.6 eV from measured ones on average; formation energies were 0.5 eV off for Schottky and Frenkel pairs, nearly all in halides, and a like calculation of neutral oxygen vacancies was 0.8 eV off."}, "notes": ["Charges from +2 to 0 were calculated, in a supercell of 70 atoms whose images lie 9.7 Å apart. There, at one mean-value k-point, away from Γ, VASP relaxed five defect structures with PBEsol, and then, with r²SCAN, the best at each charge that the defect held. A relaxation stops, often at its first step in the second functional, once it is predicted to gain under 4 meV more in the first or 8 meV in the second, and that gain is counted. One that runs out of steps may have up to 50 meV left. The size correction (after Kumagai and Oba) uses a static permittivity of 21 to 28 by axis."], "caution": "Some of these results are doubtful; see the notes after them.", "structure": {"cell": {"a": 3.653, "c": 13.259}, "sites": [["Zr", "4f", "1/3", "2/3", 0.0982], ["N", "4f", "1/3", "2/3", 0.5658], ["Se", "2b", 0, 0, 0.25]], "relaxed_in": "r²SCAN", "starting_structure": "a calculated one from the Materials Project"}, "values": {"host_band_gap_eV": 1.16, "stable_charges": [2, 1, 0], "further_charges_may_be_stable": true, "transition_levels": [{"charges": "+2/+1", "above_valence_band_eV": 1.08, "below_conduction_band_eV": 0.08}, {"charges": "+1/0", "above_valence_band_eV": null, "below_conduction_band_eV": null}], "formation_energy_with_fermi_level_at_valence_band_top_eV": {"+2": -0.49, "+1": 0.58, "0": null}, "formation_energy_with_fermi_level_in_mid_gap_eV": 0.66, "growth_for_these_energies": {"favours_the_defect": "most", "chemical_potentials_from_elements_at_0_K_eV": {"Se": -1.65}, "in_equilibrium_with": ["solid ZrN from our own calculations"]}, "opposite_growth": {"chemical_potentials_from_elements_at_0_K_eV": {"Se": -0.69}, "in_equilibrium_with": ["N₂ gas at 1000 K and 1 bar", "solid ZrSe₂ from the Materials Project"], "adds_to_formation_energy_eV": 0.96}, "unpaired_electrons": {"+2": 0, "+1": 1}}, "ground_state": {"method": "r²SCAN", "program": "our DFT code", "energy_above_hull_meV_per_atom": 0, "magnetic_order": "none"}, "notes_on_the_results": {"notes": ["Aligned by the mean electrostatic potential, HSE06's valence-band top lies 0.34 eV below r²SCAN's, and its conduction-band bottom 0.15 eV above r²SCAN's, whose gap is 0.67 eV with the supercell's settings. Unless it is said below, a deep level stays put while those edges move, so its depth changes by that edge's shift.", "The level (+1/0) isn't given: a further electron may well be held like the one before it, but this method can't show how deeply. It isn't known whether the defect can turn negative.", "At a charge of +2, its 6 nearest Zr (at first 2.92 Å away) move about 0.1 Å outwards, and its 6 nearest N (at first 3.23 Å away) move about 0.1 Å inwards. At a charge of +1, with one unpaired electron and 62% of the atoms' spin on six Zr, its 6 nearest Zr (at first 2.92 Å away) move about 0.05 Å outwards, and its 6 nearest N (at first 3.23 Å away) move about 0.05 Å inwards.", "These further numbers aren't settled. By r²SCAN's own states, at +2, +1 and 0, (+1/0) lies 0.21 eV inside the conduction band.", "These numbers aren't settled, and are only for information. With the Fermi level at the valence-band top, the formation energy came out at 1.73 eV or less at a charge of 0. A bound isn't a run's energy, but that of the next charge with a weakly bound carrier added.", "N₂ is taken as no richer than at 1000 K and 1 bar, and all else is at 0 K. With the Fermi level less than 0.25 eV above the valence-band top its energy is below zero, so it would form until it had pushed the Fermi level back.", "The remaining notes are on the crystal's structure and ground state.", "Learned potentials relaxed some other structures of this formula and put them higher, and DFT didn't calculate them, so one may still be lower.", "At its size, the gap in r²SCAN is typically 20 to 40% too narrow, by our tests, and can be under half the real one."]}, "run_times": {"this_property": ["Our DFT code, r²SCAN single point (10 atoms, 98 k-points): 6 s on 4 vCPUs (Intel Xeon Platinum 8488C).", "Our DFT code, HSE06 single point with band energies (10 atoms, 128 k-points, bands at 1 k-point): 42 s on 16 vCPUs (Intel Xeon).", "Our DFT code, r²SCAN single point with band energies (10 atoms, 192 k-points, bands at 4 k-points): 6 s on 4 vCPUs (Intel Xeon).", "Our DFT code, r²SCAN DFPT Γ-point phonons, permittivity and Born charges with their ground state (10 atoms, 128 k-points, further k-points of its own for the field's response): 19 s on 16 vCPUs (AMD EPYC).", "pydefect, finite-size charge corrections, 5 runs: 2 to 4 s each on 4 vCPUs, summing to 13 s.", "Its runs, timed or not, include those on the perfect crystal, and any on an element, but not those behind its hull of competing phases."]}}